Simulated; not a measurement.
{"formula": "BaCa14Mg", "space_group": "Amm2", "property": "orbital make-up of the electronic states", "method": {"name": "r²SCAN, with Löwdin's projections of the states", "program": "our DFT code", "known_error": "In our tests on 61 crystals, our DFT code and VASP agreed within 0.05 eV on a centre and 1 point on a share nine times in ten, but another choice of orbitals often changes a share by 10 to 60% of itself, and typically moves a centre by 0.1 eV, or by 0.3 for an early metal's d and 0.7 for a metal's p."}, "notes": ["Our DFT code projects the states on free atoms' orbitals, made orthogonal by Löwdin's method, and our own script averages over energy, so counts and shares are approximate."], "caution": "Some of these results are doubtful; see the notes after them.", "values": {"filled_shells": null, "shares_at_the_fermi_level_percent": null}, "structure": {"cell": {"a": 12.859, "b": 7.838, "c": 13.645}, "sites": [["Ba", "2a", 0, 0, 0], ["Ca", "2b", 0.5, 0, 0.0047], ["Ca", "2b", 0.5, 0, 0.5032], ["Ca", "4c", 0.2393, 0, 0.3407], ["Ca", "4c", 0.2576, 0, 0.8363], ["Ca", "4d", 0, 0.2447, 0.7515], ["Ca", "4e", 0.5, 0.2471, 0.2532], ["Ca", "8f", 0.2484, 0.2458, 0.5879], ["Mg", "2a", 0, 0, 0.5064]], "relaxed_in": "r²SCAN", "starting_structure": "a calculated one from the Alexandria database"}, "ground_state": {"method": "r²SCAN", "program": "our DFT code", "energy_above_hull_meV_per_atom": 26, "magnetic_order": "ferromagnetic"}, "notes_on_the_results": {"notes": ["A run for this analysis departs from the ground state's: a moment differs by 0.37 μB. So one of the two isn't converged, or they are in different states. For that reason its figures, which follow, don't count as the crystal's values. Filled states per atom, of the shells that this analysis covers, with their centre, and in brackets their mean energies around the 10% and the 90% mark: Ba 5p, 6.0 electrons at −14.29 eV (−14.32 to −14.24). Energies are from the Fermi level, and states are counted down to −17 eV. A shell may have gaps between its marks, and a little weight in a distant band can pull either one far out.", "A run for this analysis departs from the ground state's: a moment differs by 0.37 μB. So one of the two isn't converged, or they are in different states. For that reason its figures, which follow, don't count as the crystal's values. States at the Fermi level, per eV and per atom of each element: Ba 5d 1.246 and Ca 3d 0.494. So the states there are 11% Ba 5d, 58% Ca 3d and 31% in other orbitals. The d shells of Ba and Ca are wide enough to take in part of their neighbours' states, so their shares can be too high. All the states, of both spins, per eV and atom: 0.739 at the Fermi level. Below it they average 0.881 over 0.3 eV and 0.763 over 1.5 eV, and above it 1.525 and 1.386. Within 1.5 eV of the Fermi level, and averaged over about 0.1 eV, that density is highest (1.80) at +0.50 eV. It is lowest (0.55) at −1.30 eV.", "The remaining notes are on the crystal's structure and ground state.", "DFT often gives a metal weak moments that the real one lacks, so this one's may not be real."]}, "run_times": {"this_property": ["Our DFT code, r²SCAN single point with density of states, 8 runs (16 atoms, 500-point k-mesh for the density of states, spin-polarised): from 10 min to 25 min (both of those: 108 k-points) on 16 vCPUs (AMD EPYC), summing to 2.3 h.", "Of these, the runs added for the analysis of the shells (methods run: r²SCAN) used 18 vCPU-hours.", "Of these, the runs added for the analysis of the Fermi level (methods run: r²SCAN) used 19 vCPU-hours.", "A calculation may also rest on runs that weren't added for it."]}}